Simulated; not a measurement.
{"formula": "LaY2In", "space_group": "Imm2", "property": "orbital make-up of the electronic states", "method": {"name": "r²SCAN, with Löwdin's projections of the states", "program": "our DFT code", "known_error": "In our tests on 61 crystals, our DFT code and VASP agreed within 0.05 eV on a centre and 1 point on a share nine times in ten, but another choice of orbitals often changes a share by 10 to 60% of itself, and typically moves a centre by 0.1 eV, or by 0.3 for an early metal's d and 0.7 for a metal's p."}, "notes": ["Our DFT code projects the states on free atoms' orbitals, made orthogonal by Löwdin's method, and our own script averages over energy, so counts and shares are approximate.", "A shell's centre is the mean energy of the middle 80% of its filled states, over all its element's atoms, and its marks are the means around their 10% and 90% points. Its count includes its share of the bonds, so a formally empty shell has one too.", "Energies are from the Fermi level, and states are counted down to −12 eV, or −17 for La 5d, Y 4d, In 5s and In 5p. A shell may have gaps between its marks, so its centre is a mean and needn't be a level. Weight in a distant band can pull a mark far out, and the centre too.", "Densities of states are of both spins, and are converged to about 5%, except beside narrow peaks and in dips. Those at the Fermi level are averaged over about 0.1 eV, so beside a steep edge they take in its tail.", "The rest of the states lies in shells that aren't named, such as most elements' outer s, or in no orbital, as between the atoms. Most metals' empty p shells aren't projected on, so their neighbours' counts and shares take in part of that weight.", "The d shells of La and Y are wide enough to take in part of the neighbours' states, so their weight in the filled states and at the Fermi level can be too high.", "The f shell of La is empty in the free atom, so its count is mixed in from other states, and its weight in the filled states and at the Fermi level depends much on the projection.", "These states are calculated without spin–orbit coupling, which would split In 5p."], "structure": {"cell": {"a": 3.999, "b": 5.325, "c": 11.813}, "sites": [["La", "2a", 0, 0, 0], ["Y", "2a", 0, 0, 0.4385], ["Y", "2b", 0, 0.5, 0.2171], ["In", "2b", 0, 0.5, 0.7315]], "relaxed_in": "r²SCAN", "starting_structure": "a calculated one from the Alexandria database"}, "values": {"filled_shells": {"La 5d": {"electrons_per_atom": 2.4, "centre_eV": -1.17, "lower_mark_eV": -3.1, "upper_mark_eV": -0.3}, "La 4f": {"electrons_per_atom": 0.1, "centre_eV": -0.7, "lower_mark_eV": -2.0, "upper_mark_eV": -0.1}, "Y 4d": {"electrons_per_atom": 1.9, "centre_eV": -1.14, "lower_mark_eV": -3.5, "upper_mark_eV": -0.2}, "In 5s": {"electrons_per_atom": 1.2, "centre_eV": -5.66, "lower_mark_eV": -6.3, "upper_mark_eV": -3.8}, "In 5p": {"electrons_per_atom": 2.3, "centre_eV": -1.72, "lower_mark_eV": -3.0, "upper_mark_eV": -0.5}}, "states_at_the_fermi_level_per_eV_per_atom": 0.85, "mean_states_per_eV_per_atom_in_ranges_from_the_fermi_level": {"−1.5 to 0 eV": 0.98, "−0.3 to 0 eV": 0.79, "0 to 0.3 eV": 1.0, "0 to 1.5 eV": 1.34}, "shares_at_the_fermi_level_percent": {"Y 4d": 52, "La 5d": 24, "In 5p": 11, "La 4f": 3, "the rest": 9}, "states_at_the_fermi_level_per_eV_per_atom_of_its_element": {"La 5d": 0.82, "La 4f": 0.11, "Y 4d": 0.88, "In 5s": 0.012, "In 5p": 0.38}}, "ground_state": {"method": "r²SCAN", "program": "our DFT code", "energy_above_hull_meV_per_atom": 82, "magnetic_order": "none"}, "notes_on_the_results": {"notes": ["Within 1.5 eV of the Fermi level the density of states, per eV and atom and averaged over about 0.1 eV, is highest (2.24) at +1.40 eV. Within 1.5 eV of the Fermi level it is lowest (0.77) at −0.15 eV."]}, "run_times": {"this_property": ["Our DFT code, r²SCAN single point with density of states (4 atoms, 9×9×9 k-mesh, 17×17×17 k-mesh for the density of states): 70 s on 16 vCPUs (Intel Xeon)."]}}